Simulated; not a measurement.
{"formula": "NiMn2O6", "space_group": "P-31m", "property": "refractive index and optical absorption", "method": {"name": "r²SCAN+U+rVV10 by independent particles, moved to HSE06's gap, without excitons, local fields, phonons or spin–orbit coupling", "program": "dft", "known_error": "In our test on pyrite, in which so large a shift was set by d levels, this method put the edge of absorption over 1 eV too high."}, "notes": ["In a magnet one shift for all transitions is crude, and those within an ion's own shell, which colour many such crystals, are missing. Local fields would lower the index and the absorption most for light polarised perpendicular to its layers. In our tests on four layered semiconductors, that index less the one within the layers was 0.2 to 0.6 too high, so a large birefringence may be half the real one, and a small one many times too small or of the wrong sign.", "The onsets share the error of HSE06's gap. In our tests on 44 magnetic insulators of 3d metals, HSE06 missed the measured gap, mostly an edge of absorption, by 0.7 eV on average, and was usually too wide.", "Coordinates of k are in the reciprocal axes of the conventional cell.", "The remaining notes are on the crystal's structure and ground state.", "In our tests on oxides, the gap in r²SCAN with a U missed measured ones by 0.5 eV on average, and was about as often too wide as too narrow.", "r²SCAN+U+rVV10 can choose the wrong magnetic order, or give one to a crystal that really has none."], "caution": "Some of these results are doubtful; see the notes after them.", "structure": {"cell": {"a": 4.904, "c": 4.42}, "sites": [["Ni", "1a", 0, 0, 0], ["Mn", "2c", "1/3", "2/3", 0], ["O", "6k", 0.3288, 0, 0.2147]], "relaxed_in": "r²SCAN+U+rVV10 (U = 2.4 eV on Ni and 1.7 eV on Mn)", "starting_structure": "a calculated one from the Alexandria database"}, "values": {"refractive_index_at_long_wavelengths": 2.63, "electronic_permittivity": 6.93, "refractive_index_at_589_nm": 2.86, "refractive_index_at_589_nm_by_polarisation": {"across c": 3.08, "along c": 2.38}, "birefringence_at_long_wavelengths": 0.583, "birefringence_at_589_nm": 0.701, "abbe_number": 7.8, "onset_of_direct_absorption_at_1_per_μm_eV": 2.88, "onset_above_band_gap_eV": 0.2, "onset_of_direct_absorption_at_10_per_μm_eV": 3.06, "direct_absorption_at_589_nm_per_μm": 0, "efficiency_of_an_ideal_solar_cell_0.5_μm_thick_by_direct_absorption_percent": 5.5}, "ground_state": {"method": "r²SCAN+U+rVV10", "program": "dft", "energy_above_hull_meV_per_atom": 148, "magnetic_order": "ferromagnetic"}, "notes_on_the_results": {"notes": ["The shift to HSE06's gap, of 1.22 eV, is probably set by d or f levels. It would then be false for the other transitions, and this spectrum far from the real one.", "Every transition is moved up by 1.22 eV, which makes the least direct gap 2.88 eV, as in HSE06. The band gap in HSE06 is 2.68 eV, and without phonons nothing is absorbed between the two.", "The transition across r²SCAN+U+rVV10's least direct gap, at a point near k = (0.56, −0.28, 0.27), is weak: its Kane energy 2|p|²/m is 0.38 eV, as a mean over polarisations (0.29 across c and 0.57 along c). The first transition at that point whose mean Kane energy is 1 eV or more lies 0.77 eV higher.", "Up to 10 eV, the mean ε₂, smoothed by 0.1 eV, has peaks of 4.2 at 3.2 eV, 11 at 4.6 eV, 10 at 5.3 eV and 6.8 at 7.3 eV.", "Sunlight (AM1.5G) offers 4.2 mA/cm² above the band gap of 2.68 eV, of which a film 500 nm thick on a mirror, with no reflection at its front, absorbs 2.5 by direct transitions. With only the radiative loss of a perfect absorber with that gap, a film's efficiency would be 5.5%.", "If this gap lies between the filled and the empty d levels of Ni, HSE06 may overstate it, since in pyrite it sets such levels over 1 eV farther apart than GW does (Zhang and Jiang, 2021, Front. Chem. 9, 747972). The onsets would then be too high, and the index too low.", "The remaining notes are on the crystal's structure and ground state.", "Another structure of this formula, one built by analogy with a form of NiV₂O₆, in space group P-1, lies 27 meV per atom below the crystal."]}, "run_times": {"this_property": ["HSE06 single point with band energies (9 atoms, 96 k-points, bands at 4 k-points, spin-polarised): 12 s on 16 vCPUs (AMD EPYC).", "r²SCAN+U+rVV10 single point with independent-particle optics (9 atoms, 640 k-points, 83 bands, k·p interpolation between the k-points, spin-polarised): 52 s on 16 vCPUs (Intel Xeon).", "r²SCAN+U+rVV10 single point with independent-particle optics (9 atoms, 640 k-points, 1 k-point for the optics, 28 empty bands, spin-polarised): 24 s on 16 vCPUs (Intel Xeon).", "Together these used 23 vCPU-minutes."]}}